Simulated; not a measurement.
{"formula": "Y2Si2O7", "space_group": "P2_1/c", "property": "core-level shift in X-ray photoemission", "of": {"line": "Si 2p", "reference": "silicon, in space group 227"}, "method": {"name": "r²SCAN without spin–orbit coupling, with a core electron taken out of one atom in a supercell of 88 atoms, and the valence electrons relaxed (ΔSCF). Our own script subtracts the reference crystal's result", "program": "VASP 6.6.1, with our DFT code and pydefect 0.10.1 for a charged supercell's images", "known_error": "In our tests on 16 lines of oxides with a gap, 11 shifts were 0.4 to 1.5 eV above the measured ones, by 1.1 on average, and the others, which were Ti's and those of the narrow-gap Bi₂O₂Se, were up to 0.8 below them."}, "notes": ["The hole leaves the supercell charged. The screening part includes a correction of +0.64 eV for its periodic images, with the electrons' permittivity of 3.0 to 3.2 that our DFT code gives in r²SCAN.", "Where Si is bonded to oxygen or fluorine, as here, its line is less sure than usual. In our tests on oxides, a second code's shifts differed from VASP's by 0.3 to 0.5 eV.", "Counted from the valence band's top, as the known error's measurements of such crystals are too, a shift tells as much of that top as of the atom's charge. Counted from the Fermi level, as most spectra are, the line would lie higher by up to that top's real distance from the conduction band. The top is r²SCAN's, whose error differs between kinds of state, so a small shift between two crystals with unlike tops may be the functional's.", "The reference is counted from its valence band's top, so the shift is higher than it would be from its Fermi level, by up to its gap. The reference's hole is corrected for its periodic images, and that is subtracted with it.", "A positive shift is a higher binding energy than the reference's. The initial-state part is from the level's depth in the ground state, and the screening part is positive where the hole is screened less well than in the reference. Satellites, vibrations and surfaces are left out.", "The level's depth is from the crystal's own cell, and the screening part from two runs of the supercell with the same settings, with the hole and without. There the hole's atom is a species of its own, and the others may have softer PAW files.", "The reference was calculated at its measured structure.", "The remaining notes are on the crystal's structure and ground state.", "The gap in r²SCAN is typically 20 to 30% too narrow, by our tests."], "structure": {"cell": {"a": 4.701, "b": 10.852, "c": 5.594, "beta": 96.08}, "sites": [["Y", "4e", 0.388, 0.1507, 0.5927], ["Si", "4e", 0.1404, 0.6118, 0.3566], ["O", "2a", 0, 0, 0], ["O", "4e", 0.1179, 0.2018, 0.2512], ["O", "4e", 0.2944, 0.5514, 0.1348], ["O", "4e", 0.3772, 0.6823, 0.5399]], "relaxed_in": "r²SCAN", "starting_structure": "a calculated one from the Materials Project"}, "values": {"binding_energy_from_the_valence_band_top_eV": 99.3, "binding_energy_shift_eV": 0.51, "initial_state_part_eV": -1.72, "screening_part_eV": 2.23, "counted_from": "the valence band's top", "reference_counted_from": "the valence band's top"}, "ground_state": {"method": "r²SCAN", "program": "our DFT code", "energy_above_hull_meV_per_atom": 0, "magnetic_order": "none"}, "run_times": {"this_property": ["Our DFT code, r²SCAN DFPT permittivity and Born charges with their ground state (22 atoms, 40 k-points): 45 s on 16 vCPUs (AMD EPYC).", "Our DFT code, r²SCAN DFPT permittivity and Born charges with their ground state (2 atoms, 9×9×9 k-mesh, 10×10×10 k-mesh for the field's response in a reduced basis): 9 s on 4 vCPUs (Intel Xeon).", "pydefect, image-charge correction, 2 runs: 2 s each on 4 vCPUs (AMD EPYC).", "Its runs, timed or not, include those on its reference."]}}